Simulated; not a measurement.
{"material": "amorphous Al₀.₈La₀.₂O₁.₅ on GaN", "family": "amorphous insulators on GaN and silicon carbide", "design": {"channel": "GaN", "host": "Al", "guest": "La", "share": 0.2, "nitrogen": 0}, "what": "one periodic stack of amorphous Al₀.₈La₀.₂O₁.₅ and GaN(0001), with two interfaces", "formula": "Al40Ga120La10H18N120O84", "method": "Quenched from the melt with the learned potential PET-MAD, and partly relaxed in r²SCAN with the channel's inner planes held. The barriers use this stack's line-up, HSE06 edges for the channel, and dielectric-dependent PBE0 edges for the vibrating glass. The channel is two mirrored halves, whose backs are capped with hydrogen and face each other across a gap.", "check_against_measurements": {"summary": "Barriers for holes were compared with 18 photoemission values from three groups, mostly of simple oxides on GaN. A change of insulator within one group's values was 0.63 eV off, against 1.03 eV for predicting no change, but among the metal oxides alone it was hardly better than predicting no change. Barriers for electrons failed the same check (1.6 eV off, no better than no change), and oxynitrides, the interface's own dipole and the other properties are unchecked.", "properties": {"barrier for holes": {"bar": "missed, with an error in a change of 0.63 eV, where 0.5 was allowed and predicting no change gives 1.03", "least_change_taken_as_resolved": "0.65 eV"}}, "failed": {"barrier for electrons": "an error in a change of 1.63 eV, against a bar of 0.50 and 1.60 for predicting no change"}}, "known_limit": "Against 12 measured cases on GaN and SiC, ten of this method's conduction edges were within about 0.8 eV, as often high as low. MgO's was about 3 eV too low, and that of an oxide of Al and Ti 1.5 eV too high. So a change in the barrier for electrons between insulators was no better than predicting none.", "caveats": ["By our own rule, a cell is partly crystallised if its cations' strongest Bragg peak is over half a perfect crystal's. Glassy ones have 0.15 to 0.4 of it, and some lie between.", "The hybrid's gaps of these glasses can miss those of real films by about 2 eV either way. Silica's is 9.9 eV against a measured 8.9 (Afanas'ev and Stesmans, 2000), and MgO's barriers on GaN are 2.3 eV for holes and 0.1 for electrons, against a measured 1.2 and 2.8 (Supardan and colleagues, 2019)."], "against_photoemission": "This very pair wasn't compared. In the check's Al₂O₃ on GaN, the insulator's conduction edge over the channel's valence edge is 0.13 eV above the median of 3 series of measurements (whose values span 0.8 eV), and the barrier for holes is within 0.1 eV of the median of 2 series of measurements (whose values span 0.8 eV). This design may miss by another amount.", "quench_ps": 13.8, "partly_crystallised": false, "strongest_bragg_peak_of_the_cations": 0.204, "barriers_ev": {"electrons": 2.491, "holes": 1.079}, "r2scan_gap_at_one_k_point_ev": 2.26, "largest_force_left_ev_angstrom": 0.052, "structure_from_learned_potential": {"lattice_angstrom": [[9.567, 5.524, 0.0], [-9.567, 5.524, 0.0], [0.0, 0.0, 47.187]], "sites_fractional": [["Ga", 0.9992, 0.4998, 0.594], ["Ga", 0.1669, 0.838, 0.5928], ["Ga", 0.9992, 0.0076, 0.5932], ["Ga", 0.1643, 0.3334, 0.5957], ["Ga", 0.3251, 0.6583, 0.5992], ["Ga", 0.3354, 0.1695, 0.5927], ["Ga", 0.5018, 0.5039, 0.5939], ["Ga", 0.6623, 0.8342, 0.5934], ["Ga", 0.4979, 0.9974, 0.5943], ["Ga", 0.6667, 0.334, 0.591], ["Ga", 0.8341, 0.6715, 0.5937], ["Ga", 0.8293, 0.17, 0.5963], ["N", 0.1652, 0.6685, 0.5821], ["N", 0.3343, 0.0024, 0.58], ["N", 0.1691, 0.1704, 0.5807], ["N", 0.333, 0.4984, 0.5819], ["N", 0.4905, 0.8263, 0.5818], ["N", 0.501, 0.3379, 0.5802], ["N", 0.6671, 0.6686, 0.5805], ["N", 0.8295, 0.0042, 0.5814], ["N", 0.6634, 0.1648, 0.5804], ["N", 0.8347, 0.5049, 0.5808], ["N", 0.9988, 0.8377, 0.5805], ["N", 0.9972, 0.3322, 0.5809], ["Ga", 0.1674, 0.6666, 0.5401], ["Ga", 0.334, 0.0003, 0.539], ["Ga", 0.1672, 0.1678, 0.5394], ["Ga", 0.333, 0.5001, 0.5403], ["Ga", 0.4975, 0.8313, 0.5402], ["Ga", 0.4997, 0.3342, 0.5389], ["Ga", 0.6667, 0.6667, 0.5392], ["Ga", 0.8327, 0.001, 0.5397], ["Ga", 0.6665, 0.1654, 0.5392], ["Ga", 0.8344, 0.5013, 0.5392], ["Ga", 1.0, 0.8339, 0.5392], ["Ga", 0.9994, 0.3325, 0.5397], ["N", 0.0, 0.5, 0.526], ["N", 0.1667, 0.8333, 0.526], ["N", 0.0, 0.0, 0.526], ["N", 0.1667, 0.3333, 0.526], ["N", 0.3333, 0.6667, 0.526], ["N", 0.3333, 0.1667, 0.526], ["N", 0.5, 0.5, 0.526], ["N", 0.6667, 0.8333, 0.526], ["N", 0.5, 0.0, 0.526], ["N", 0.6667, 0.3333, 0.526], ["N", 0.8333, 0.6667, 0.526], ["N", 0.8333, 0.1667, 0.526], ["Ga", 0.0, 0.5, 0.4845], ["Ga", 0.1667, 0.8333, 0.4845], ["Ga", 0.0, 0.0, 0.4845], ["Ga", 0.1667, 0.3333, 0.4845], ["Ga", 0.3333, 0.6667, 0.4845], ["Ga", 0.3333, 0.1667, 0.4845], ["Ga", 0.5, 0.5, 0.4845], ["Ga", 0.6667, 0.8333, 0.4845], ["Ga", 0.5, 0.0, 0.4845], ["Ga", 0.6667, 0.3333, 0.4845], ["Ga", 0.8333, 0.6667, 0.4845], ["Ga", 0.8333, 0.1667, 0.4845], ["N", 0.1667, 0.6667, 0.471], ["N", 0.3333, 1.0, 0.471], ["N", 0.1667, 0.1667, 0.471], ["N", 0.3333, 0.5, 0.471], ["N", 0.5, 0.8333, 0.471], ["N", 0.5, 0.3333, 0.471], ["N", 0.6667, 0.6667, 0.471], ["N", 0.8333, 1.0, 0.471], ["N", 0.6667, 0.1667, 0.471], ["N", 0.8333, 0.5, 0.471], ["N", 0.0, 0.8333, 0.471], ["N", 1.0, 0.3333, 0.471], ["Ga", 0.1667, 0.6667, 0.4295], ["Ga", 0.3333, 1.0, 0.4295], ["Ga", 0.1667, 0.1667, 0.4295], ["Ga", 0.3333, 0.5, 0.4295], ["Ga", 0.5, 0.8333, 0.4295], ["Ga", 0.5, 0.3333, 0.4295], ["Ga", 0.6667, 0.6667, 0.4295], ["Ga", 0.8333, 1.0, 0.4295], ["Ga", 0.6667, 0.1667, 0.4295], ["Ga", 0.8333, 0.5, 0.4295], ["Ga", 0.0, 0.8333, 0.4295], ["Ga", 1.0, 0.3333, 0.4295], ["N", 0.0, 0.5, 0.4159], ["N", 0.1667, 0.8333, 0.4159], ["N", 0.0, 0.0, 0.4159], ["N", 0.1667, 0.3333, 0.4159], ["N", 0.3333, 0.6667, 0.4159], ["N", 0.3333, 0.1667, 0.4159], ["N", 0.5, 0.5, 0.4159], ["N", 0.6667, 0.8333, 0.4159], ["N", 0.5, 0.0, 0.4159], ["N", 0.6667, 0.3333, 0.4159], ["N", 0.8333, 0.6667, 0.4159], ["N", 0.8333, 0.1667, 0.4159], ["Ga", 0.0, 0.5, 0.3744], ["Ga", 0.1667, 0.8333, 0.3744], ["Ga", 0.0, 0.0, 0.3744], ["Ga", 0.1667, 0.3333, 0.3744], ["Ga", 0.3333, 0.6667, 0.3744], ["Ga", 0.3333, 0.1667, 0.3744], ["Ga", 0.5, 0.5, 0.3744], ["Ga", 0.6667, 0.8333, 0.3744], ["Ga", 0.5, 0.0, 0.3744], ["Ga", 0.6667, 0.3333, 0.3744], ["Ga", 0.8333, 0.6667, 0.3744], ["Ga", 0.8333, 0.1667, 0.3744], ["N", 0.1667, 0.6667, 0.3609], ["N", 0.3333, 1.0, 0.3609], ["N", 0.1667, 0.1667, 0.3609], ["N", 0.3333, 0.5, 0.3609], ["N", 0.5, 0.8333, 0.3609], ["N", 0.5, 0.3333, 0.3609], ["N", 0.6667, 0.6667, 0.3609], ["N", 0.8333, 1.0, 0.3609], ["N", 0.6667, 0.1667, 0.3609], ["N", 0.8333, 0.5, 0.3609], ["N", 0.0, 0.8333, 0.3609], ["N", 1.0, 0.3333, 0.3609], ["H", 0.3333, 1.0, 0.3393], ["H", 0.1667, 0.1667, 0.3393], ["H", 0.3333, 0.5, 0.3393], ["H", 0.5, 0.8333, 0.3393], ["H", 0.6667, 0.6667, 0.3393], ["H", 0.6667, 0.1667, 0.3393], ["H", 0.8333, 0.5, 0.3393], ["H", 0.0, 0.8333, 0.3393], ["H", 1.0, 0.3333, 0.3393], ["Ga", 0.9931, 0.4941, 0.0021], ["Ga", 0.1701, 0.8298, 0.9986], ["Ga", 0.0033, 0.0025, 0.0018], ["Ga", 0.1705, 0.3379, 0.002], ["Ga", 0.34, 0.6705, 0.0039], ["Ga", 0.3363, 0.1725, 0.9986], ["Ga", 0.5079, 0.5048, 0.0024], ["Ga", 0.6689, 0.8341, 0.0018], ["Ga", 0.496, 0.0001, 0.9978], ["Ga", 0.6648, 0.3302, 0.9983], ["Ga", 0.8405, 0.675, 0.9979], ["Ga", 0.8353, 0.166, 0.0018], ["N", 0.1655, 0.6616, 0.0141], ["N", 0.3314, 0.002, 0.0126], ["N", 0.1702, 0.1692, 0.0135], ["N", 0.3379, 0.5011, 0.015], ["N", 0.5057, 0.8416, 0.0144], ["N", 0.5036, 0.3343, 0.0136], ["N", 0.6752, 0.671, 0.0145], ["N", 0.8351, 0.0003, 0.0146], ["N", 0.666, 0.1652, 0.0127], ["N", 0.8284, 0.5023, 0.0124], ["N", 0.0062, 0.8364, 0.0133], ["N", 0.001, 0.3321, 0.0153], ["Ga", 0.1661, 0.6663, 0.0553], ["Ga", 0.3329, 0.0002, 0.0542], ["Ga", 0.1678, 0.1669, 0.0551], ["Ga", 0.3339, 0.4997, 0.056], ["Ga", 0.5015, 0.8358, 0.0555], ["Ga", 0.5006, 0.3328, 0.0549], ["Ga", 0.6687, 0.6674, 0.0554], ["Ga", 0.8335, 0.0001, 0.0557], ["Ga", 0.6659, 0.1661, 0.0545], ["Ga", 0.8314, 0.5004, 0.0545], ["Ga", 0.0009, 0.8331, 0.0547], ["Ga", 0.0002, 0.3332, 0.056], ["N", 0.0, 0.5, 0.0686], ["N", 0.1667, 0.8333, 0.0686], ["N", 0.0, 0.0, 0.0686], ["N", 0.1667, 0.3333, 0.0686], ["N", 0.3333, 0.6667, 0.0686], ["N", 0.3333, 0.1667, 0.0686], ["N", 0.5, 0.5, 0.0686], ["N", 0.6667, 0.8333, 0.0686], ["N", 0.5, 0.0, 0.0686], ["N", 0.6667, 0.3333, 0.0686], ["N", 0.8333, 0.6667, 0.0686], ["N", 0.8333, 0.1667, 0.0686], ["Ga", 0.0, 0.5, 0.1101], ["Ga", 0.1667, 0.8333, 0.1101], ["Ga", 0.0, 0.0, 0.1101], ["Ga", 0.1667, 0.3333, 0.1101], ["Ga", 0.3333, 0.6667, 0.1101], ["Ga", 0.3333, 0.1667, 0.1101], ["Ga", 0.5, 0.5, 0.1101], ["Ga", 0.6667, 0.8333, 0.1101], ["Ga", 0.5, 0.0, 0.1101], ["Ga", 0.6667, 0.3333, 0.1101], ["Ga", 0.8333, 0.6667, 0.1101], ["Ga", 0.8333, 0.1667, 0.1101], ["N", 0.1667, 0.6667, 0.1236], ["N", 0.3333, 1.0, 0.1236], ["N", 0.1667, 0.1667, 0.1236], ["N", 0.3333, 0.5, 0.1236], ["N", 0.5, 0.8333, 0.1236], ["N", 0.5, 0.3333, 0.1236], ["N", 0.6667, 0.6667, 0.1236], ["N", 0.8333, 1.0, 0.1236], ["N", 0.6667, 0.1667, 0.1236], ["N", 0.8333, 0.5, 0.1236], ["N", 0.0, 0.8333, 0.1236], ["N", 1.0, 0.3333, 0.1236], ["Ga", 0.1667, 0.6667, 0.1651], ["Ga", 0.3333, 1.0, 0.1651], ["Ga", 0.1667, 0.1667, 0.1651], ["Ga", 0.3333, 0.5, 0.1651], ["Ga", 0.5, 0.8333, 0.1651], ["Ga", 0.5, 0.3333, 0.1651], ["Ga", 0.6667, 0.6667, 0.1651], ["Ga", 0.8333, 1.0, 0.1651], ["Ga", 0.6667, 0.1667, 0.1651], ["Ga", 0.8333, 0.5, 0.1651], ["Ga", 0.0, 0.8333, 0.1651], ["Ga", 1.0, 0.3333, 0.1651], ["N", 0.0, 0.5, 0.1787], ["N", 0.1667, 0.8333, 0.1787], ["N", 0.0, 0.0, 0.1787], ["N", 0.1667, 0.3333, 0.1787], ["N", 0.3333, 0.6667, 0.1787], ["N", 0.3333, 0.1667, 0.1787], ["N", 0.5, 0.5, 0.1787], ["N", 0.6667, 0.8333, 0.1787], ["N", 0.5, 0.0, 0.1787], ["N", 0.6667, 0.3333, 0.1787], ["N", 0.8333, 0.6667, 0.1787], ["N", 0.8333, 0.1667, 0.1787], ["Ga", 0.0, 0.5, 0.2202], ["Ga", 0.1667, 0.8333, 0.2202], ["Ga", 0.0, 0.0, 0.2202], ["Ga", 0.1667, 0.3333, 0.2202], ["Ga", 0.3333, 0.6667, 0.2202], ["Ga", 0.3333, 0.1667, 0.2202], ["Ga", 0.5, 0.5, 0.2202], ["Ga", 0.6667, 0.8333, 0.2202], ["Ga", 0.5, 0.0, 0.2202], ["Ga", 0.6667, 0.3333, 0.2202], ["Ga", 0.8333, 0.6667, 0.2202], ["Ga", 0.8333, 0.1667, 0.2202], ["N", 0.1667, 0.6667, 0.2337], ["N", 0.3333, 1.0, 0.2337], ["N", 0.1667, 0.1667, 0.2337], ["N", 0.3333, 0.5, 0.2337], ["N", 0.5, 0.8333, 0.2337], ["N", 0.5, 0.3333, 0.2337], ["N", 0.6667, 0.6667, 0.2337], ["N", 0.8333, 1.0, 0.2337], ["N", 0.6667, 0.1667, 0.2337], ["N", 0.8333, 0.5, 0.2337], ["N", 0.0, 0.8333, 0.2337], ["N", 1.0, 0.3333, 0.2337], ["H", 0.3333, 1.0, 0.2553], ["H", 0.1667, 0.1667, 0.2553], ["H", 0.3333, 0.5, 0.2553], ["H", 0.5, 0.8333, 0.2553], ["H", 0.6667, 0.6667, 0.2553], ["H", 0.6667, 0.1667, 0.2553], ["H", 0.8333, 0.5, 0.2553], ["H", 0.0, 0.8333, 0.2553], ["H", 1.0, 0.3333, 0.2553], ["O", 0.9789, 0.0172, 0.9622], ["Al", 0.0354, 0.1609, 0.6584], ["O", 0.4952, 0.2094, 0.8578], ["O", 0.9526, 0.5427, 0.7713], ["O", 0.418, 0.7343, 0.6916], ["O", 0.8022, 0.7194, 0.8536], ["Al", 0.1637, 0.1716, 0.7487], ["Al", 0.8175, 0.3055, 0.9461], ["Al", 0.1921, 0.0241, 0.692], ["O", 0.8522, 0.89, 0.9105], ["Al", 0.3586, 0.641, 0.7963], ["Al", 0.4204, 0.3948, 0.9396], ["La", 0.4376, 0.6761, 0.8774], ["O", 0.673, 0.3427, 0.6307], ["O", 0.8346, 0.2744, 0.9106], ["Al", 0.1185, 0.4715, 0.6527], ["Al", 0.0362, 0.7691, 0.9366], ["Al", 0.1043, 0.3553, 0.797], ["O", 0.6657, 0.3216, 0.8023], ["Al", 0.1022, 0.5433, 0.7532], ["Al", 0.9828, 0.2969, 0.8919], ["Al", 0.8017, 0.1094, 0.7996], ["Al", 0.9957, 0.9342, 0.7943], ["O", 0.1813, 0.1649, 0.6769], ["O", 0.7441, 0.0528, 0.7669], ["La", 0.6503, 0.9721, 0.6673], ["Al", 0.5076, 0.6851, 0.946], ["O", 0.5424, 0.506, 0.6345], ["O", 0.909, 0.2009, 0.8612], ["O", 0.1622, 0.7825, 0.9613], ["O", 0.4084, 0.4249, 0.8686], ["O", 0.4296, 0.8946, 0.8531], ["O", 0.7531, 0.1637, 0.7107], ["O", 0.662, 0.8658, 0.8686], ["La", 0.6524, 0.073, 0.8743], ["O", 0.1935, 0.7195, 0.7375], ["O", 0.6562, 0.2866, 0.958], ["Al", 0.9448, 0.7102, 0.8394], ["O", 0.6902, 0.499, 0.7586], ["Al", 0.4851, 0.1734, 0.9392], ["O", 0.3691, 0.221, 0.96], ["O", 0.1178, 0.588, 0.6828], ["O", 0.8574, 0.5555, 0.8209], ["O", 0.3356, 0.0117, 0.6818], ["Al", 0.072, 0.046, 0.8994], ["Al", 0.8693, 0.6272, 0.7543], ["O", 0.1756, 0.5353, 0.788], ["La", 0.2572, 0.9572, 0.8603], ["Al", 0.8127, 0.8556, 0.8738], ["O", 0.9758, 0.4668, 0.633], ["La", 0.1682, 0.5525, 0.9413], ["O", 0.6492, 0.8878, 0.7212], ["Al", 0.8139, 0.3391, 0.6476], ["O", 0.1618, 0.0185, 0.7281], ["O", 0.6769, 0.7299, 0.6825], ["La", 0.8912, 0.911, 0.7159], ["O", 0.8554, 0.1773, 0.9619], ["O", 0.9211, 0.3012, 0.8008], ["O", 0.8903, 0.7862, 0.7706], ["O", 0.5197, 0.8186, 0.921], ["O", 0.8438, 0.7122, 0.6338], ["Al", 0.0007, 0.1359, 0.842], ["Al", 0.85, 0.4232, 0.7994], ["O", 0.2425, 0.5222, 0.7311], ["O", 0.4667, 0.0564, 0.9093], ["O", 0.33, 0.3008, 0.7329], ["O", 0.1916, 0.3231, 0.7706], ["O", 0.9728, 0.4153, 0.7278], ["Al", 0.3366, 0.4007, 0.8349], ["O", 0.1594, 0.3322, 0.9626], ["O", 0.4879, 0.5534, 0.7219], ["O", 0.0095, 0.1537, 0.7304], ["Al", 0.257, 0.6624, 0.7082], ["La", 0.621, 0.3205, 0.7207], ["O", 0.46, 0.0054, 0.9594], ["La", 0.2916, 0.9509, 0.7601], ["O", 0.3976, 0.5333, 0.9225], ["Al", 0.4122, 0.8932, 0.9275], ["O", 0.8833, 0.7355, 0.9587], ["Al", 0.4825, 0.9493, 0.8173], ["O", 0.0417, 0.1905, 0.9126], ["Al", 0.9432, 0.2509, 0.712], ["Al", 0.0111, 0.1816, 0.9494], ["O", 0.5119, 0.3433, 0.6817], ["Al", 0.5512, 0.7169, 0.7079], ["Al", 0.6524, 0.0377, 0.7372], ["O", 0.1306, 0.3128, 0.634], ["O", 0.0549, 0.8693, 0.8216], ["Al", 0.1003, 0.6359, 0.8892], ["O", 0.1018, 0.9177, 0.9148], ["O", 0.4375, 0.3472, 0.8149], ["O", 0.9856, 0.0052, 0.8654], ["O", 0.3724, 0.5759, 0.8299], ["O", 0.3815, 0.1807, 0.6316], ["O", 0.6477, 0.8112, 0.6318], ["O", 0.0488, 0.3212, 0.6797], ["Al", 0.3511, 0.4628, 0.7495], ["O", 0.1687, 0.8828, 0.6314], ["O", 0.6625, 0.0612, 0.8233], ["Al", 0.506, 0.2316, 0.82], ["O", 0.2713, 0.7548, 0.9051], ["O", 0.2439, 0.1431, 0.8832], ["O", 0.2728, 0.5928, 0.635], ["O", 0.9528, 0.4508, 0.9641], ["O", 0.1507, 0.2948, 0.8292], ["O", 0.9193, 0.0436, 0.8101], ["Al", 0.3413, 0.0079, 0.6456], ["Al", 0.0062, 0.8639, 0.6451], ["O", 0.5131, 0.077, 0.7409], ["O", 0.9973, 0.6179, 0.918], ["La", 0.3286, 0.3949, 0.6878], ["O", 0.4044, 0.8151, 0.7928], ["O", 0.0284, 0.8794, 0.6811], ["O", 0.7999, 0.1788, 0.6356], ["O", 0.4892, 0.3179, 0.9159], ["O", 0.4768, 0.9835, 0.6333], ["O", 0.522, 0.5297, 0.964], ["O", 0.6761, 0.8121, 0.9625], ["O", 0.0051, 0.015, 0.6322], ["O", 0.8948, 0.6244, 0.7181], ["O", 0.147, 0.0594, 0.7781], ["La", 0.6409, 0.5535, 0.801], ["Al", 0.8376, 0.8601, 0.9462], ["O", 0.0798, 0.7137, 0.8601], ["Al", 0.5263, 0.3388, 0.6455], ["O", 0.88, 0.0436, 0.6781], ["Al", 0.4195, 0.2812, 0.8812], ["Al", 0.9538, 0.5236, 0.7009], ["O", 0.8087, 0.3976, 0.6815], ["O", 0.3713, 0.6868, 0.9658], ["Al", 0.6763, 0.6831, 0.6474], ["O", 0.4527, 0.5779, 0.7774], ["O", 0.4029, 0.0532, 0.8095], ["O", 0.1088, 0.4774, 0.8902]]}, "structure_after_r2scan": {"lattice_angstrom": [[9.567, 5.524, 0.0], [-9.567, 5.524, 0.0], [0.0, 0.0, 47.187]], "sites_fractional": [["Ga", 0.0003, 0.4995, 0.5942], ["Ga", 0.1678, 0.8377, 0.5927], ["Ga", 0.0004, 0.0074, 0.5932], ["Ga", 0.1652, 0.3331, 0.5958], ["Ga", 0.3261, 0.6583, 0.5989], ["Ga", 0.3364, 0.169, 0.5928], ["Ga", 0.5028, 0.5033, 0.5939], ["Ga", 0.6633, 0.8333, 0.5935], ["Ga", 0.4991, 0.9972, 0.5944], ["Ga", 0.6676, 0.3334, 0.5914], ["Ga", 0.8351, 0.6712, 0.5936], ["Ga", 0.8305, 0.17, 0.5964], ["N", 0.1656, 0.6682, 0.5819], ["N", 0.3353, 0.0021, 0.5799], ["N", 0.1702, 0.1702, 0.5807], ["N", 0.3341, 0.4981, 0.5818], ["N", 0.4922, 0.8265, 0.5817], ["N", 0.5022, 0.3375, 0.5801], ["N", 0.668, 0.668, 0.5803], ["N", 0.8305, 0.0039, 0.5815], ["N", 0.6646, 0.1648, 0.5804], ["N", 0.8354, 0.5043, 0.5809], ["N", 0.9997, 0.8376, 0.5804], ["N", 0.9983, 0.3322, 0.5808], ["Ga", 0.1673, 0.6666, 0.5402], ["Ga", 0.3341, 0.0004, 0.5391], ["Ga", 0.1674, 0.168, 0.5395], ["Ga", 0.3331, 0.5, 0.5404], ["Ga", 0.4976, 0.8314, 0.5403], ["Ga", 0.5, 0.3343, 0.539], ["Ga", 0.6667, 0.6667, 0.5392], ["Ga", 0.8327, 0.0012, 0.5399], ["Ga", 0.6666, 0.1654, 0.5394], ["Ga", 0.8346, 0.5013, 0.5394], ["Ga", 0.0, 0.834, 0.5392], ["Ga", 0.9995, 0.3325, 0.5399], ["N", 0.0, 0.5, 0.526], ["N", 0.1667, 0.8333, 0.526], ["N", 0.0, 0.0, 0.526], ["N", 0.1667, 0.3333, 0.526], ["N", 0.3333, 0.6667, 0.526], ["N", 0.3333, 0.1667, 0.526], ["N", 0.5, 0.5, 0.526], ["N", 0.6667, 0.8333, 0.526], ["N", 0.5, 0.0, 0.526], ["N", 0.6667, 0.3333, 0.526], ["N", 0.8333, 0.6667, 0.526], ["N", 0.8333, 0.1667, 0.526], ["Ga", 0.0, 0.5, 0.4845], ["Ga", 0.1667, 0.8333, 0.4845], ["Ga", 0.0, 0.0, 0.4845], ["Ga", 0.1667, 0.3333, 0.4845], ["Ga", 0.3333, 0.6667, 0.4845], ["Ga", 0.3333, 0.1667, 0.4845], ["Ga", 0.5, 0.5, 0.4845], ["Ga", 0.6667, 0.8333, 0.4845], ["Ga", 0.5, 0.0, 0.4845], ["Ga", 0.6667, 0.3333, 0.4845], ["Ga", 0.8333, 0.6667, 0.4845], ["Ga", 0.8333, 0.1667, 0.4845], ["N", 0.1667, 0.6667, 0.471], ["N", 0.3333, 1.0, 0.471], ["N", 0.1667, 0.1667, 0.471], ["N", 0.3333, 0.5, 0.471], ["N", 0.5, 0.8333, 0.471], ["N", 0.5, 0.3333, 0.471], ["N", 0.6667, 0.6667, 0.471], ["N", 0.8333, 1.0, 0.471], ["N", 0.6667, 0.1667, 0.471], ["N", 0.8333, 0.5, 0.471], ["N", 0.0, 0.8333, 0.471], ["N", 1.0, 0.3333, 0.471], ["Ga", 0.1667, 0.6667, 0.4295], ["Ga", 0.3333, 1.0, 0.4295], ["Ga", 0.1667, 0.1667, 0.4295], ["Ga", 0.3333, 0.5, 0.4295], ["Ga", 0.5, 0.8333, 0.4295], ["Ga", 0.5, 0.3333, 0.4295], ["Ga", 0.6667, 0.6667, 0.4295], ["Ga", 0.8333, 1.0, 0.4295], ["Ga", 0.6667, 0.1667, 0.4295], ["Ga", 0.8333, 0.5, 0.4295], ["Ga", 0.0, 0.8333, 0.4295], ["Ga", 1.0, 0.3333, 0.4295], ["N", 0.0, 0.5, 0.4159], ["N", 0.1667, 0.8333, 0.4159], ["N", 0.0, 0.0, 0.4159], ["N", 0.1667, 0.3333, 0.4159], ["N", 0.3333, 0.6667, 0.4159], ["N", 0.3333, 0.1667, 0.4159], ["N", 0.5, 0.5, 0.4159], ["N", 0.6667, 0.8333, 0.4159], ["N", 0.5, 0.0, 0.4159], ["N", 0.6667, 0.3333, 0.4159], ["N", 0.8333, 0.6667, 0.4159], ["N", 0.8333, 0.1667, 0.4159], ["Ga", 0.0, 0.5, 0.3744], ["Ga", 0.1667, 0.8333, 0.3744], ["Ga", 0.0, 0.0, 0.3744], ["Ga", 0.1667, 0.3333, 0.3744], ["Ga", 0.3333, 0.6667, 0.3744], ["Ga", 0.3333, 0.1667, 0.3744], ["Ga", 0.5, 0.5, 0.3744], ["Ga", 0.6667, 0.8333, 0.3744], ["Ga", 0.5, 0.0, 0.3744], ["Ga", 0.6667, 0.3333, 0.3744], ["Ga", 0.8333, 0.6667, 0.3744], ["Ga", 0.8333, 0.1667, 0.3744], ["N", 0.1667, 0.6667, 0.3609], ["N", 0.3333, 1.0, 0.3609], ["N", 0.1667, 0.1667, 0.3609], ["N", 0.3333, 0.5, 0.3609], ["N", 0.5, 0.8333, 0.3609], ["N", 0.5, 0.3333, 0.3609], ["N", 0.6667, 0.6667, 0.3609], ["N", 0.8333, 1.0, 0.3609], ["N", 0.6667, 0.1667, 0.3609], ["N", 0.8333, 0.5, 0.3609], ["N", 0.0, 0.8333, 0.3609], ["N", 1.0, 0.3333, 0.3609], ["H", 0.3333, 1.0, 0.3393], ["H", 0.1667, 0.1667, 0.3393], ["H", 0.3333, 0.5, 0.3393], ["H", 0.5, 0.8333, 0.3393], ["H", 0.6667, 0.6667, 0.3393], ["H", 0.6667, 0.1667, 0.3393], ["H", 0.8333, 0.5, 0.3393], ["H", 0.0, 0.8333, 0.3393], ["H", 1.0, 0.3333, 0.3393], ["Ga", 0.9915, 0.4919, 0.0018], ["Ga", 0.1685, 0.8278, 0.9982], ["Ga", 0.9994, 0.9984, 0.0009], ["Ga", 0.167, 0.3341, 0.0014], ["Ga", 0.3385, 0.6678, 0.0035], ["Ga", 0.3348, 0.1706, 0.998], ["Ga", 0.5067, 0.5027, 0.002], ["Ga", 0.6672, 0.8322, 0.0016], ["Ga", 0.4943, 0.9977, 0.9977], ["Ga", 0.6633, 0.3281, 0.9983], ["Ga", 0.8381, 0.6719, 0.9983], ["Ga", 0.8328, 0.1636, 0.0016], ["N", 0.1644, 0.6595, 0.0138], ["N", 0.3301, 0.0005, 0.0124], ["N", 0.1675, 0.1657, 0.013], ["N", 0.3357, 0.4976, 0.0147], ["N", 0.5037, 0.8392, 0.0142], ["N", 0.5022, 0.3322, 0.0135], ["N", 0.6732, 0.6689, 0.0147], ["N", 0.8333, 0.9985, 0.0145], ["N", 0.6642, 0.1632, 0.0128], ["N", 0.827, 0.4997, 0.0125], ["N", 0.0048, 0.8345, 0.0132], ["N", 0.9987, 0.3299, 0.0153], ["Ga", 0.1659, 0.6661, 0.0551], ["Ga", 0.3326, 0.0002, 0.054], ["Ga", 0.1674, 0.1663, 0.0547], ["Ga", 0.3335, 0.4992, 0.0557], ["Ga", 0.5014, 0.8357, 0.0553], ["Ga", 0.5005, 0.3326, 0.0548], ["Ga", 0.6684, 0.6671, 0.0554], ["Ga", 0.8334, 0.9999, 0.0555], ["Ga", 0.6656, 0.1659, 0.0544], ["Ga", 0.8313, 0.5001, 0.0545], ["Ga", 0.0009, 0.8333, 0.0546], ["Ga", 0.0, 0.3329, 0.0558], ["N", 0.0, 0.5, 0.0686], ["N", 0.1667, 0.8333, 0.0686], ["N", 0.0, 0.0, 0.0686], ["N", 0.1667, 0.3333, 0.0686], ["N", 0.3333, 0.6667, 0.0686], ["N", 0.3333, 0.1667, 0.0686], ["N", 0.5, 0.5, 0.0686], ["N", 0.6667, 0.8333, 0.0686], ["N", 0.5, 0.0, 0.0686], ["N", 0.6667, 0.3333, 0.0686], ["N", 0.8333, 0.6667, 0.0686], ["N", 0.8333, 0.1667, 0.0686], ["Ga", 0.0, 0.5, 0.1101], ["Ga", 0.1667, 0.8333, 0.1101], ["Ga", 0.0, 0.0, 0.1101], ["Ga", 0.1667, 0.3333, 0.1101], ["Ga", 0.3333, 0.6667, 0.1101], ["Ga", 0.3333, 0.1667, 0.1101], ["Ga", 0.5, 0.5, 0.1101], ["Ga", 0.6667, 0.8333, 0.1101], ["Ga", 0.5, 0.0, 0.1101], ["Ga", 0.6667, 0.3333, 0.1101], ["Ga", 0.8333, 0.6667, 0.1101], ["Ga", 0.8333, 0.1667, 0.1101], ["N", 0.1667, 0.6667, 0.1236], ["N", 0.3333, 1.0, 0.1236], ["N", 0.1667, 0.1667, 0.1236], ["N", 0.3333, 0.5, 0.1236], ["N", 0.5, 0.8333, 0.1236], ["N", 0.5, 0.3333, 0.1236], ["N", 0.6667, 0.6667, 0.1236], ["N", 0.8333, 1.0, 0.1236], ["N", 0.6667, 0.1667, 0.1236], ["N", 0.8333, 0.5, 0.1236], ["N", 0.0, 0.8333, 0.1236], ["N", 1.0, 0.3333, 0.1236], ["Ga", 0.1667, 0.6667, 0.1651], ["Ga", 0.3333, 1.0, 0.1651], ["Ga", 0.1667, 0.1667, 0.1651], ["Ga", 0.3333, 0.5, 0.1651], ["Ga", 0.5, 0.8333, 0.1651], ["Ga", 0.5, 0.3333, 0.1651], ["Ga", 0.6667, 0.6667, 0.1651], ["Ga", 0.8333, 1.0, 0.1651], ["Ga", 0.6667, 0.1667, 0.1651], ["Ga", 0.8333, 0.5, 0.1651], ["Ga", 0.0, 0.8333, 0.1651], ["Ga", 1.0, 0.3333, 0.1651], ["N", 0.0, 0.5, 0.1787], ["N", 0.1667, 0.8333, 0.1787], ["N", 0.0, 0.0, 0.1787], ["N", 0.1667, 0.3333, 0.1787], ["N", 0.3333, 0.6667, 0.1787], ["N", 0.3333, 0.1667, 0.1787], ["N", 0.5, 0.5, 0.1787], ["N", 0.6667, 0.8333, 0.1787], ["N", 0.5, 0.0, 0.1787], ["N", 0.6667, 0.3333, 0.1787], ["N", 0.8333, 0.6667, 0.1787], ["N", 0.8333, 0.1667, 0.1787], ["Ga", 0.0, 0.5, 0.2202], ["Ga", 0.1667, 0.8333, 0.2202], ["Ga", 0.0, 0.0, 0.2202], ["Ga", 0.1667, 0.3333, 0.2202], ["Ga", 0.3333, 0.6667, 0.2202], ["Ga", 0.3333, 0.1667, 0.2202], ["Ga", 0.5, 0.5, 0.2202], ["Ga", 0.6667, 0.8333, 0.2202], ["Ga", 0.5, 0.0, 0.2202], ["Ga", 0.6667, 0.3333, 0.2202], ["Ga", 0.8333, 0.6667, 0.2202], ["Ga", 0.8333, 0.1667, 0.2202], ["N", 0.1667, 0.6667, 0.2337], ["N", 0.3333, 1.0, 0.2337], ["N", 0.1667, 0.1667, 0.2337], ["N", 0.3333, 0.5, 0.2337], ["N", 0.5, 0.8333, 0.2337], ["N", 0.5, 0.3333, 0.2337], ["N", 0.6667, 0.6667, 0.2337], ["N", 0.8333, 1.0, 0.2337], ["N", 0.6667, 0.1667, 0.2337], ["N", 0.8333, 0.5, 0.2337], ["N", 0.0, 0.8333, 0.2337], ["N", 1.0, 0.3333, 0.2337], ["H", 0.3333, 1.0, 0.2553], ["H", 0.1667, 0.1667, 0.2553], ["H", 0.3333, 0.5, 0.2553], ["H", 0.5, 0.8333, 0.2553], ["H", 0.6667, 0.6667, 0.2553], ["H", 0.6667, 0.1667, 0.2553], ["H", 0.8333, 0.5, 0.2553], ["H", 0.0, 0.8333, 0.2553], ["H", 1.0, 0.3333, 0.2553], ["O", 0.966, 0.0067, 0.9614], ["Al", 0.0371, 0.1599, 0.6586], ["O", 0.5047, 0.2043, 0.8567], ["O", 0.9552, 0.539, 0.7712], ["O", 0.4168, 0.721, 0.6912], ["O", 0.7963, 0.7155, 0.8495], ["Al", 0.1637, 0.167, 0.749], ["Al", 0.8162, 0.3033, 0.9461], ["Al", 0.1939, 0.023, 0.692], ["O", 0.7977, 0.8215, 0.91], ["Al", 0.3583, 0.6334, 0.7966], ["Al", 0.4294, 0.394, 0.9387], ["La", 0.4394, 0.6705, 0.8771], ["O", 0.6746, 0.3416, 0.6309], ["O", 0.8361, 0.2718, 0.9109], ["Al", 0.119, 0.4702, 0.6527], ["Al", 0.0305, 0.7643, 0.937], ["Al", 0.1051, 0.3489, 0.7977], ["O", 0.6661, 0.3112, 0.8001], ["Al", 0.1038, 0.5374, 0.7535], ["Al", 0.981, 0.2932, 0.8914], ["Al", 0.8017, 0.1047, 0.7995], ["Al", 0.9943, 0.9297, 0.7942], ["O", 0.1831, 0.1627, 0.6766], ["O", 0.7443, 0.0485, 0.7668], ["La", 0.6537, 0.9685, 0.6678], ["Al", 0.5085, 0.6819, 0.9451], ["O", 0.5448, 0.5048, 0.6342], ["O", 0.9075, 0.1958, 0.861], ["O", 0.1606, 0.7809, 0.961], ["O", 0.4136, 0.4167, 0.8681], ["O", 0.4258, 0.8856, 0.852], ["O", 0.7545, 0.1594, 0.7105], ["O", 0.6589, 0.8611, 0.8666], ["La", 0.6489, 0.0672, 0.8742], ["O", 0.1969, 0.714, 0.7377], ["O", 0.6551, 0.2835, 0.9582], ["Al", 0.9408, 0.702, 0.8384], ["O", 0.695, 0.4984, 0.7583], ["Al", 0.4857, 0.1686, 0.9391], ["O", 0.3703, 0.2192, 0.9594], ["O", 0.1195, 0.5844, 0.6829], ["O", 0.8552, 0.5456, 0.8206], ["O", 0.3366, 0.0111, 0.6815], ["Al", 0.0876, 0.0543, 0.8984], ["Al", 0.8735, 0.6252, 0.7544], ["O", 0.176, 0.5289, 0.7883], ["La", 0.2551, 0.9494, 0.8558], ["Al", 0.8029, 0.8395, 0.8733], ["O", 0.9758, 0.465, 0.633], ["La", 0.1672, 0.5478, 0.9407], ["O", 0.6479, 0.8837, 0.7207], ["Al", 0.8153, 0.338, 0.6481], ["O", 0.1623, 0.0151, 0.728], ["O", 0.6786, 0.7253, 0.6827], ["La", 0.8932, 0.9043, 0.7163], ["O", 0.8494, 0.1723, 0.9618], ["O", 0.9221, 0.2954, 0.8005], ["O", 0.8921, 0.7842, 0.7701], ["O", 0.5157, 0.8141, 0.9205], ["O", 0.8455, 0.7121, 0.6335], ["Al", 0.9966, 0.126, 0.8426], ["Al", 0.8496, 0.4162, 0.7986], ["O", 0.2423, 0.5143, 0.7313], ["O", 0.4677, 0.0532, 0.9093], ["O", 0.3306, 0.295, 0.7332], ["O", 0.1918, 0.3173, 0.771], ["O", 0.9737, 0.4121, 0.7278], ["Al", 0.3369, 0.3903, 0.8349], ["O", 0.1488, 0.3239, 0.9622], ["O", 0.4902, 0.5485, 0.7226], ["O", 0.0104, 0.1496, 0.7302], ["Al", 0.2583, 0.6551, 0.7085], ["La", 0.6216, 0.3185, 0.7217], ["O", 0.4578, 0.0011, 0.9593], ["La", 0.2906, 0.9441, 0.7599], ["O", 0.4001, 0.5279, 0.9219], ["Al", 0.4097, 0.8891, 0.927], ["O", 0.8788, 0.726, 0.9596], ["Al", 0.4844, 0.9417, 0.8166], ["O", 0.0386, 0.183, 0.912], ["Al", 0.9443, 0.248, 0.7122], ["Al", 0.0025, 0.1724, 0.9489], ["O", 0.5135, 0.3413, 0.6818], ["Al", 0.5524, 0.7111, 0.7081], ["Al", 0.6533, 0.0339, 0.7371], ["O", 0.1303, 0.3116, 0.6339], ["O", 0.0546, 0.8623, 0.821], ["Al", 0.0979, 0.6333, 0.8892], ["O", 0.0812, 0.9179, 0.9176], ["O", 0.4374, 0.3375, 0.8144], ["O", 0.9788, 0.9961, 0.8674], ["O", 0.3701, 0.5649, 0.8299], ["O", 0.384, 0.1804, 0.6314], ["O", 0.6486, 0.808, 0.6317], ["O", 0.0477, 0.3174, 0.6796], ["Al", 0.3516, 0.4565, 0.7499], ["O", 0.1701, 0.8826, 0.6312], ["O", 0.6622, 0.056, 0.8229], ["Al", 0.5103, 0.2255, 0.8189], ["O", 0.2677, 0.7515, 0.905], ["O", 0.2514, 0.1365, 0.8815], ["O", 0.2712, 0.5925, 0.6344], ["O", 0.9522, 0.4484, 0.9639], ["O", 0.1498, 0.2839, 0.8298], ["O", 0.9173, 0.0358, 0.8105], ["Al", 0.3429, 0.0072, 0.6456], ["Al", 0.0079, 0.8637, 0.6451], ["O", 0.5131, 0.0717, 0.7405], ["O", 0.9951, 0.6158, 0.9179], ["La", 0.3298, 0.3927, 0.6885], ["O", 0.4073, 0.8078, 0.7924], ["O", 0.0311, 0.8784, 0.6809], ["O", 0.8007, 0.178, 0.6355], ["O", 0.4939, 0.313, 0.9152], ["O", 0.478, 0.9827, 0.6331], ["O", 0.5254, 0.5261, 0.9636], ["O", 0.6719, 0.8081, 0.9628], ["O", 0.0071, 0.0143, 0.632], ["O", 0.9043, 0.6294, 0.7184], ["O", 0.146, 0.0537, 0.7781], ["La", 0.641, 0.5505, 0.8011], ["Al", 0.8281, 0.8438, 0.9452], ["O", 0.0739, 0.7089, 0.8601], ["Al", 0.5282, 0.3379, 0.6458], ["O", 0.8812, 0.0385, 0.6776], ["Al", 0.4286, 0.275, 0.8802], ["Al", 0.9562, 0.5229, 0.7013], ["O", 0.8111, 0.3976, 0.6818], ["O", 0.3696, 0.6783, 0.9654], ["Al", 0.6779, 0.6809, 0.6475], ["O", 0.4527, 0.5713, 0.7776], ["O", 0.4029, 0.0452, 0.8089], ["O", 0.1066, 0.4739, 0.8899]]}, "definitions": "The barrier for holes is the channel's valence edge less the insulator's, and that for electrons is the insulator's conduction edge less the channel's. By our own rule, the glass's valence edge passes over one filled level for every 20 anions, which in oxides usually puts it 0.2 to 0.7 eV under the highest, and with nitrogen can put it further. Its conduction edge passes over up to as many empty levels that are spread over fewer than ten atoms.", "run_times": ["r²SCAN and HSE06 on the channel's crystal (4 atoms): 11 s on 16 vCPUs (Intel Xeon).", "melt, quench and vibrations of the glass with PET-MAD, 6 runs (115 atoms): 1,783 to 2,730 s each on 4 vCPUs (AMD EPYC).", "r²SCAN relaxation of the glass in the DFT code, 6 runs (115 atoms): 101 to 402 s each on 16 vCPUs (AMD EPYC, Intel Xeon).", "levels of the glass in the DFT code, once with HSE06 and twice with dielectric-dependent PBE0, 6 runs (115 atoms): 206 to 384 s each on 16 vCPUs (AMD EPYC, Intel Xeon).", "melt and quench of the insulator on the channel with PET-MAD, 10 runs (302 atoms): 1,534 to 2,166 s each on 16 vCPUs (AMD EPYC, Intel Xeon).", "r²SCAN relaxation of the stack in the DFT code, 10 runs (392 atoms): 335 to 728 s each on 16 vCPUs (AMD EPYC, Intel Xeon)."]}